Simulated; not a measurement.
{"formula": "Sc4NiRh2Ga", "space_group": "R-3m", "property": "orbital make-up of the electronic states", "method": {"name": "r²SCAN, with Löwdin's projections of the states", "program": "our DFT code", "known_error": "In our tests on 61 crystals, our DFT code and VASP agreed within 0.05 eV on a centre and 1 point on a share nine times in ten, but another choice of orbitals often changes a share by 10 to 60% of itself, and typically moves a centre by 0.1 eV, or by 0.3 for an early metal's d and 0.7 for a metal's p."}, "notes": ["Our DFT code projects the states on free atoms' orbitals, made orthogonal by Löwdin's method, and our own script averages over energy, so counts and shares are approximate.", "A shell's centre is the mean energy of the middle 80% of its filled states, over all its element's atoms, and its marks are the means around their 10% and 90% points. Its count includes its share of the bonds, so a formally empty shell has one too.", "Energies are from the Fermi level, and states are counted down to −12 eV, or −17 for Sc 3d, Ga 4s and Ga 4p. A shell may have gaps between its marks, so its centre is a mean and needn't be a level. Weight in a distant band can pull a mark far out, and the centre too.", "Densities of states are of both spins, and are converged to about 5%, except beside narrow peaks and in dips. Those at the Fermi level are averaged over about 0.1 eV, so beside a steep edge they take in its tail.", "The rest of the states lies in shells that aren't named, such as most elements' outer s, or in no orbital, as between the atoms. Most metals' empty p shells aren't projected on, so their neighbours' counts and shares take in part of that weight.", "The d shell of Sc is wide enough to take in part of the neighbours' states, so its weight in the filled states and at the Fermi level can be too high."], "values": {"filled_shells": {"Sc 3d": {"electrons_per_atom": 1.8, "centre_eV": -2.3, "lower_mark_eV": -4.2, "upper_mark_eV": -0.5}, "Ni 3d": {"electrons_per_atom": 8.9, "centre_eV": -2.01, "lower_mark_eV": -3.0, "upper_mark_eV": -1.3}, "Rh 4d": {"electrons_per_atom": 8.4, "centre_eV": -2.8, "lower_mark_eV": -3.7, "upper_mark_eV": -1.6}, "Ga 4s": {"electrons_per_atom": 1.3, "centre_eV": -6.72, "lower_mark_eV": -7.8, "upper_mark_eV": -2.2}, "Ga 4p": {"electrons_per_atom": 2.7, "centre_eV": -2.52, "lower_mark_eV": -4.4, "upper_mark_eV": -0.5}}, "states_at_the_fermi_level_per_eV_per_atom": 0.53, "mean_states_per_eV_per_atom_in_ranges_from_the_fermi_level": {"−1.5 to 0 eV": 0.53, "−0.3 to 0 eV": 0.54, "0 to 0.3 eV": 0.53, "0 to 1.5 eV": 0.84}, "shares_at_the_fermi_level_percent": {"Sc 3d": 38, "Rh 4d": 19, "Ni 3d": 15, "Ga 4p": 11, "Ga 4s": 1, "the rest": 15}, "states_at_the_fermi_level_per_eV_per_atom_of_its_element": {"Sc 3d": 0.4, "Ni 3d": 0.64, "Rh 4d": 0.41, "Ga 4s": 0.053, "Ga 4p": 0.48}}, "structure": {"cell": {"a": 4.568, "c": 22.493}, "sites": [["Sc", "6c", 0, 0, 0.1209], ["Sc", "6c", 0, 0, 0.3718], ["Ni", "3a", 0, 0, 0], ["Rh", "6c", 0, 0, 0.2504], ["Ga", "3b", 0, 0, 0.5]], "relaxed_in": "r²SCAN", "starting_structure": "a calculated one from the Alexandria database"}, "ground_state": {"method": "r²SCAN", "program": "our DFT code", "energy_above_hull_meV_per_atom": 57, "magnetic_order": "none"}, "notes_on_the_results": {"notes": ["Within 1.5 eV of the Fermi level the density of states, per eV and atom and averaged over about 0.1 eV, is highest (1.40) at the upper end of that range. Within 1.5 eV of the Fermi level it is lowest (0.43) at −1.10 eV."]}, "run_times": {"this_property": ["Our DFT code, r²SCAN single point with density of states (8 atoms, 9×9×9 k-mesh, 17×17×17 k-mesh for the density of states): 29 s on 16 vCPUs (AMD EPYC)."]}}